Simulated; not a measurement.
{"formula": "Tb2RuGe2", "space_group": "C2/m", "property": "optical response and colour of a metal", "method": {"name": "r²SCAN", "program": "our DFT code", "known_error": "In our tests on 21 metals, its reflectance near 633 nm missed the measured one by 4 percentage points in the median, but by 19 to 28 in copper, TiN and AuAl₂, and in an earlier test by 38 in VN."}, "notes": ["The spectrum is that of independent particles, without local fields or spin–orbit coupling. The free electrons' damping isn't calculated, but taken as 0.1 eV. The transitions between bands are smeared by 0.1 eV, and their lifetimes, which would smooth peaks and dips, are left out.", "A reflectance is a flat surface's at normal incidence, and the colour is that of its mirror reflection in daylight. They and ε are means over polarisations. The film is free-standing and has that mean ε, and the sunlight is AM1.5G. The sphere is far smaller than the wavelength, and a value for a range is a mean over photon energy.", "The 4f electrons of Tb are held in the core, so every transition from or to them is missing.", "The lowest plasmon is taken as the first energy at which ε₁ rises through zero with an ε₂ under 2, or under 5 if that zero is sharp. The strongest peak of energy loss can lie far higher. Over 8 eV ε₁ often grazes zero, so the plasmon can be many eV wide, and another zero could have counted. Its energy hasn't been tested against measurement.", "The remaining notes are on the crystal's structure and ground state.", "Tb is calculated as trivalent, with its 4f electrons held in the core, so their moment and levels are left out. Its PAW file is pslibrary's, regenerated with an added f projector that was set by agreement with VASP."], "structure": {"cell": {"a": 10.789, "b": 4.281, "c": 10.216, "beta": 118.58}, "sites": [["Tb", "4i", 0.0003, 0, 0.1726], ["Tb", "4i", 0.184, 0, 0.6113], ["Ru", "4i", 0.2712, 0, 0.1269], ["Ge", "4i", 0.3528, 0, 0.9347], ["Ge", "4i", 0.4897, 0, 0.6248]], "relaxed_in": "r²SCAN", "starting_structure": "a measured one from the Crystallography Open Database"}, "values": {"unscreened_plasma_energy_of_free_electrons_eV": 2.02, "least_unscreened_plasma_energy_over_polarisations_eV": 1.72, "polarisation_of_plasmon_and_onset": "in the direction in which the crystal conducts best", "lowest_plasmon_eV": 16.38, "interband_onset_eV": null, "reflectance_percent": {"450 nm": 45, "550 nm": 43, "633 nm": 46, "650 nm": 45}, "permittivity_at_633_nm": {"ε1": 6.0, "ε2": 16}, "interband_ε2": {"0.5 eV": 30, "0.75 eV": 33, "1 eV": 26, "1.25 eV": 22, "1.5 eV": 20, "2 eV": 16, "3 eV": 13, "5 eV": 9.8}, "colour_CIELAB": {"L*": 72, "a*": 3, "b*": -1, "C*": 3}, "sunlight_absorbed_by_an_opaque_piece_percent": 52, "daylight_through_a_10_nm_film_percent": 31, "width_of_hyperbolic_range_eV": 0.0, "absorption_of_a_small_sphere_in_water_um2_per_um3": {"400 to 700 nm": 14, "700 to 1350 nm": 5.6}, "mean_interband_ε2_from_800_to_2500_nm": 27}, "ground_state": {"method": "r²SCAN", "program": "our DFT code", "energy_above_hull_meV_per_atom": 10, "magnetic_order_without_4f_moments": "none"}, "notes_on_the_results": {"notes": ["The free electrons' plasma energy is 2.02 eV (2.2 along b, 2.1 at 49° from a and 1.7 at 21° from c). The plasmon is given for light polarised in the direction in which the crystal conducts best. That polarisation's ε₁ first rises through zero at 0.37 eV, but with an ε₂ of 34 that is too damped to count as a plasmon. The lowest zero that is sharp, or has little loss, is the plasmon at 16.38 eV.", "For light polarised in the direction in which the crystal conducts best, the ε₂ of the transitions between bands is already over 1 at 0.3 eV, the lowest energy that is looked at, so no onset is given. A clear window, in which it stays under 1 just above the plasmon, is looked for only where the plasmon lies under 5 eV.", "At 633 nm, depending on the polarisation, the reflectance runs from 43 to 50%, a contrast of 7 points.", "The absorption of a small sphere of it in water has no strong, clear peak between 0.5 and 5 eV, but rises to 46 μm² per μm³ by 5 eV. The sphere's plasmon needs ε₁ near −3.5 and a small ε₂.", "From 4.41 eV to 5.79 eV, ε₁ is negative for one polarisation and positive for another, and that is the widest of several such stretches. But to count as hyperbolic it has to be larger in size than ε₂ in both, and no such range is 0.05 eV wide. Within that stretch it comes nearest at 5.27 eV, where ε is −1.0 + 9.6i at 16° from a and 1.2 + 11i along b."]}, "run_times": {"this_property": ["Our DFT code, r²SCAN single point with independent-particle optics (10 atoms, 300 k-points, 90 empty bands): 25 min on 16 vCPUs (AMD EPYC)."]}}